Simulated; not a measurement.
{"material": "amorphous La₂Sr₂O₅ on 4H-SiC", "family": "amorphous insulators on GaN and silicon carbide", "design": {"channel": "4H-SiC", "host": "La", "guest": "Sr", "share": 0.5, "nitrogen": 0}, "what": "one cell of amorphous La₂Sr₂O₅", "formula": "La22Sr22O55", "method": "Quenched from the melt with the learned potential PET-MAD, which also gave the vibrations, and relaxed with its cell in r²SCAN (our DFT code). The gap with vibrations is from one snapshot, so its difference from the gap at rest is noisy. A gap is at Γ. It passes over one filled level for every 20 anions, and up to as many empty ones that are spread over fewer than ten atoms. The optical permittivity is from r²SCAN in VASP.", "check_against_measurements": {"summary": "Barriers for holes were compared with 18 photoemission values from three groups, mostly of simple oxides on GaN. A change of insulator within one group's values was 0.63 eV off, against 1.03 eV for predicting no change, but among the metal oxides alone it was hardly better than predicting no change. Barriers for electrons failed the same check (1.6 eV off, no better than no change), and oxynitrides, the interface's own dipole and the other properties are unchecked.", "properties": {"barrier for holes": {"bar": "missed, with an error in a change of 0.63 eV, where 0.5 was allowed and predicting no change gives 1.03", "least_change_taken_as_resolved": "0.65 eV"}}, "failed": {"barrier for electrons": "an error in a change of 1.63 eV, against a bar of 0.50 and 1.60 for predicting no change"}}, "known_limit": "Against 12 measured cases on GaN and SiC, ten of this method's conduction edges were within about 0.8 eV, as often high as low. MgO's was about 3 eV too low, and that of an oxide of Al and Ti 1.5 eV too high. So a change in the barrier for electrons between insulators was no better than predicting none.", "caveats": ["By our own rule, a cell is partly crystallised if its cations' strongest Bragg peak is over half a perfect crystal's. Glassy ones have 0.15 to 0.4 of it, and some lie between.", "The hybrid's gaps of these glasses can miss those of real films by about 2 eV either way. Silica's is 9.9 eV against a measured 8.9 (Afanas'ev and Stesmans, 2000), and MgO's barriers on GaN are 2.3 eV for holes and 0.1 for electrons, against a measured 1.2 and 2.8 (Supardan and colleagues, 2019)."], "quench_ps": 13.8, "partly_crystallised": false, "density_g_cm3": 4.908, "optical_permittivity_zz": 3.534, "gap_ev": {"r2scan": 2.6, "hse06": 3.52, "dielectric_dependent_pbe0": 4.505, "dielectric_dependent_pbe0_with_vibrations": 4.307}, "cations": {"La": {"anions_around": 5.773, "median_bond_angstrom": 2.423}, "Sr": {"anions_around": 5.091, "median_bond_angstrom": 2.5}}, "largest_force_left_ev_angstrom": 0.124, "structure_from_learned_potential": {"lattice_angstrom": [[12.68, 0.0, 0.0], [0.0, 12.68, 0.0], [0.0, 0.0, 12.68]], "sites_fractional": [["O", 0.6276, 0.3328, 0.3705], ["La", 0.2772, 0.0038, 0.4347], ["La", 0.0147, 0.2918, 0.903], ["La", 0.3135, 0.2485, 0.2808], ["O", 0.5706, 0.2962, 0.9173], ["O", 0.275, 0.503, 0.083], ["Sr", 0.6819, 0.9359, 0.7025], ["La", 0.9486, 0.7663, 0.7543], ["La", 0.5022, 0.2245, 0.4772], ["Sr", 0.4833, 0.2601, 0.7519], ["O", 0.2771, 0.1887, 0.4498], ["O", 0.8091, 0.6935, 0.8744], ["La", 0.2291, 0.7169, 0.6535], ["Sr", 0.2586, 0.1247, 0.9445], ["O", 0.4651, 0.8302, 0.2853], ["O", 0.1463, 0.2048, 0.2086], ["O", 0.4961, 0.7785, 0.0455], ["O", 0.2811, 0.8693, 0.7514], ["La", 0.7299, 0.7382, 0.4971], ["O", 0.1501, 0.0522, 0.5582], ["Sr", 0.1174, 0.7687, 0.4342], ["La", 0.2913, 0.4739, 0.4708], ["O", 0.882, 0.3735, 0.8156], ["O", 0.4491, 0.038, 0.5206], ["O", 0.0777, 0.836, 0.619], ["Sr", 0.4439, 0.9503, 0.1357], ["O", 0.9022, 0.0924, 0.2211], ["Sr", 0.1585, 0.4696, 0.6964], ["O", 0.4532, 0.312, 0.1739], ["La", 0.8829, 0.2679, 0.1639], ["O", 0.975, 0.8848, 0.0955], ["O", 0.4142, 0.3641, 0.3917], ["Sr", 0.0029, 0.4624, 0.4541], ["O", 0.613, 0.6118, 0.3899], ["Sr", 0.666, 0.4551, 0.5279], ["O", 0.3751, 0.587, 0.3281], ["O", 0.0643, 0.1667, 0.7672], ["La", 0.4359, 0.7207, 0.4379], ["O", 0.8261, 0.1906, 0.9616], ["Sr", 0.8531, 0.5293, 0.7189], ["O", 0.5755, 0.0856, 0.7723], ["Sr", 0.1274, 0.4018, 0.1743], ["Sr", 0.0731, 0.2214, 0.4082], ["O", 0.0821, 0.34, 0.5779], ["Sr", 0.7907, 0.242, 0.4208], ["O", 0.314, 0.1241, 0.7622], ["La", 0.3756, 0.8006, 0.9027], ["O", 0.5761, 0.8196, 0.549], ["O", 0.0239, 0.9073, 0.8372], ["La", 0.1259, 0.8633, 0.9911], ["O", 0.6975, 0.613, 0.6314], ["O", 0.6163, 0.0418, 0.1049], ["Sr", 0.9167, 0.0226, 0.9409], ["O", 0.5867, 0.301, 0.6044], ["O", 0.051, 0.7073, 0.9372], ["O", 0.5386, 0.8217, 0.7996], ["O", 0.1083, 0.949, 0.352], ["O", 0.4174, 0.0877, 0.2799], ["O", 0.2858, 0.8206, 0.4885], ["La", 0.1772, 0.5765, 0.9368], ["O", 0.8315, 0.8488, 0.6092], ["O", 0.3813, 0.625, 0.5811], ["O", 0.0328, 0.6116, 0.7205], ["O", 0.1764, 0.3932, 0.3529], ["O", 0.3217, 0.3651, 0.6333], ["La", 0.6527, 0.1144, 0.9328], ["Sr", 0.5291, 0.6676, 0.692], ["La", 0.6677, 0.7947, 0.9414], ["Sr", 0.6167, 0.7214, 0.2185], ["O", 0.2964, 0.6404, 0.8141], ["La", 0.217, 0.2213, 0.6341], ["Sr", 0.9032, 0.6999, 0.0447], ["O", 0.9195, 0.1441, 0.509], ["La", 0.5311, 0.4633, 0.2918], ["O", 0.7434, 0.9532, 0.885], ["La", 0.5618, 0.9583, 0.3963], ["O", 0.0952, 0.0657, 0.0052], ["La", 0.5916, 0.196, 0.2119], ["Sr", 0.4308, 0.9826, 0.7005], ["O", 0.8453, 0.4139, 0.555], ["La", 0.366, 0.6512, 0.152], ["O", 0.6431, 0.1145, 0.3745], ["Sr", 0.7835, 0.9443, 0.1925], ["O", 0.7117, 0.3089, 0.1378], ["O", 0.7464, 0.7799, 0.102], ["O", 0.9752, 0.3859, 0.0602], ["O", 0.1501, 0.5957, 0.5106], ["Sr", 0.4483, 0.4131, 0.023], ["O", 0.5186, 0.554, 0.1292], ["O", 0.2537, 0.7291, 0.0311], ["O", 0.1554, 0.3984, 0.8711], ["La", 0.141, 0.9891, 0.7261], ["Sr", 0.9222, 0.2618, 0.6534], ["La", 0.0661, 0.0358, 0.1901], ["O", 0.7098, 0.8527, 0.3459], ["Sr", 0.7457, 0.3666, 0.9553], ["O", 0.9374, 0.3316, 0.3228], ["O", 0.3133, 0.9556, 0.9906], ["Sr", 0.9693, 0.9717, 0.5076]]}, "structure_after_r2scan": {"lattice_angstrom": [[12.217, 0.442, 0.956], [0.442, 12.713, -0.003], [0.956, -0.003, 12.865]], "sites_fractional": [["O", 0.73, 0.3816, 0.3397], ["La", 0.2826, 0.9867, 0.4305], ["La", 0.0174, 0.3134, 0.911], ["La", 0.3062, 0.1973, 0.251], ["O", 0.5403, 0.3077, 0.8932], ["O", 0.2946, 0.4884, 0.064], ["Sr", 0.72, 0.9554, 0.6922], ["La", 0.9636, 0.789, 0.8278], ["La", 0.4689, 0.2159, 0.4544], ["Sr", 0.471, 0.2807, 0.7264], ["O", 0.2759, 0.2153, 0.4387], ["O", 0.8059, 0.6818, 0.8586], ["La", 0.2471, 0.7672, 0.6852], ["Sr", 0.2875, 0.1362, 0.9746], ["O", 0.4594, 0.8377, 0.3189], ["O", 0.2015, 0.2367, 0.1198], ["O", 0.5001, 0.7719, 0.064], ["O", 0.2961, 0.9033, 0.7846], ["La", 0.7489, 0.7461, 0.485], ["O", 0.1544, 0.0616, 0.5563], ["Sr", 0.0691, 0.7153, 0.526], ["La", 0.2653, 0.4206, 0.4228], ["O", 0.8781, 0.4233, 0.8427], ["O", 0.4234, 0.0463, 0.5271], ["O", 0.0757, 0.8935, 0.7152], ["Sr", 0.4365, 0.9455, 0.1494], ["O", 0.8299, 0.1176, 0.148], ["Sr", 0.1407, 0.4728, 0.6752], ["O", 0.4534, 0.1533, 0.0729], ["La", 0.8348, 0.3007, 0.1952], ["O", 0.0042, 0.9278, 0.1917], ["O", 0.4456, 0.3153, 0.2957], ["Sr", 0.9776, 0.4252, 0.4506], ["O", 0.594, 0.6064, 0.3703], ["Sr", 0.6565, 0.4692, 0.5154], ["O", 0.3722, 0.5531, 0.3127], ["O", 0.0487, 0.1866, 0.7704], ["La", 0.4061, 0.6926, 0.4225], ["O", 0.775, 0.2059, 0.894], ["Sr", 0.8346, 0.5536, 0.7136], ["O", 0.5863, 0.1063, 0.7473], ["Sr", 0.1275, 0.4067, 0.1498], ["Sr", 0.0686, 0.1897, 0.4368], ["O", 0.0661, 0.3267, 0.5791], ["Sr", 0.7634, 0.2169, 0.4602], ["O", 0.3136, 0.1495, 0.7752], ["La", 0.3813, 0.8215, 0.9255], ["O", 0.6159, 0.8642, 0.5685], ["O", 0.0259, 0.9156, 0.9354], ["La", 0.1105, 0.8361, 0.0614], ["O", 0.6958, 0.6243, 0.612], ["O", 0.6465, 0.9827, 0.0796], ["Sr", 0.8775, 0.0625, 0.9627], ["O", 0.5772, 0.299, 0.5525], ["O", 0.0516, 0.6829, 0.9655], ["O", 0.5549, 0.8647, 0.8247], ["O", 0.1794, 0.067, 0.3029], ["O", 0.4449, 0.0655, 0.2953], ["O", 0.2355, 0.8108, 0.4937], ["La", 0.2178, 0.5779, 0.9247], ["O", 0.8862, 0.8103, 0.5613], ["O", 0.4074, 0.6847, 0.5918], ["O", 0.0898, 0.661, 0.7067], ["O", 0.1492, 0.3608, 0.3232], ["O", 0.3163, 0.3629, 0.5943], ["La", 0.6097, 0.132, 0.9115], ["Sr", 0.5371, 0.7163, 0.7004], ["La", 0.6821, 0.8193, 0.9547], ["Sr", 0.6257, 0.7259, 0.2185], ["O", 0.3443, 0.6785, 0.8216], ["La", 0.2099, 0.2134, 0.6351], ["Sr", 0.8852, 0.591, 0.0029], ["O", 0.8773, 0.1206, 0.5686], ["La", 0.57, 0.4486, 0.2687], ["O", 0.8026, 0.9289, 0.8495], ["La", 0.568, 0.9532, 0.4071], ["O", 0.0634, 0.1363, 0.9878], ["La", 0.614, 0.1396, 0.1861], ["Sr", 0.4457, 0.0011, 0.7024], ["O", 0.8222, 0.4053, 0.5796], ["La", 0.3862, 0.6221, 0.1361], ["O", 0.6412, 0.1173, 0.3673], ["Sr", 0.8143, 0.9157, 0.1825], ["O", 0.6561, 0.3096, 0.1298], ["O", 0.783, 0.7512, 0.0879], ["O", 0.9457, 0.4106, 0.08], ["O", 0.1124, 0.5394, 0.49], ["Sr", 0.4459, 0.3523, 0.0626], ["O", 0.5484, 0.5173, 0.1052], ["O", 0.2635, 0.7133, 0.0448], ["O", 0.1519, 0.424, 0.8583], ["La", 0.1356, 0.0243, 0.818], ["Sr", 0.8852, 0.2613, 0.6944], ["La", 0.0459, 0.1014, 0.1759], ["O", 0.7147, 0.8371, 0.3321], ["Sr", 0.7043, 0.3806, 0.9491], ["O", 0.9447, 0.2238, 0.3093], ["O", 0.2724, 0.9531, 0.032], ["Sr", 0.9917, 0.9692, 0.5768]]}, "run_times": ["r²SCAN and HSE06 on the channel's crystal in our DFT code (8 atoms): 8 s on 16 vCPUs (Intel Xeon).", "melt, quench and vibrations of the glass with PET-MAD, 6 runs (99 atoms): 923 to 1,396 s each on 4 vCPUs (AMD EPYC, Intel Xeon).", "r²SCAN relaxation of the glass in our DFT code, 6 runs (99 atoms): 155 to 805 s each on 16 vCPUs (AMD EPYC, Intel Xeon).", "levels of the glass in our DFT code, once with HSE06 and twice with dielectric-dependent PBE0, 6 runs (99 atoms): 366 to 593 s each on 16 vCPUs (AMD EPYC).", "melt and quench of the insulator on the channel with PET-MAD, 10 runs (270 atoms): 919 to 2,736 s each on 16 vCPUs (AMD EPYC, Intel Xeon).", "r²SCAN relaxation of the stack in our DFT code, 10 runs (366 atoms): 304 to 736 s each on 16 vCPUs (AMD EPYC, Intel Xeon)."]}